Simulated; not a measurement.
{"formula": "ZnInAsSe", "space_group": "R3m", "property": "electronic permittivity and Born charges", "method": {"name": "HSE06 perturbation theory, with the ions held, on the structure from r²SCAN+rVV10", "program": "dft", "known_error": "In our tests of HSE06 on 19 crystals without moments, the electronic permittivity was typically 2% from the measured one, and at worst 35% too low."}, "notes": ["Those differ slightly, which adds to the error of any difference between the runs, and can by itself fail a check.", "The indices and the reflectance, at normal incidence, hold well below the gap and above the vibrations, and the polarisability is by Clausius and Mossotti's relation. A single permittivity is a mean over directions, and the single index and the reflectance follow from the mean electronic permittivity. The principal indices are listed lowest first, and the birefringence is their spread.", "Tensors have x along a and y in the plane of a and b, and a Born tensor is that of the atom at its site's listed position, with a row for each direction of the field.", "The structure's stability wasn't tested in HSE06."], "caution": "Some of these results are doubtful; see the notes after them.", "structure": {"cell": {"a": 4.174, "c": 20.265}, "sites": [["Zn", "3a", 0, 0, 0], ["In", "3a", 0, 0, 0.4972], ["As", "3a", 0, 0, 0.1194], ["Se", "3a", 0, 0, 0.6281]], "relaxed_in": "r²SCAN+rVV10", "starting_structure": "a calculated one from the Alexandria database"}, "values": {"electronic_permittivity": 8.32, "refractive_index": 2.88, "principal_refractive_indices": [2.833, 2.91, 2.91], "birefringence": 0.077, "reflectance_below_the_gap": 0.235, "electronic_polarisability_Å3_per_formula_unit": 17.3, "electronic_permittivity_tensor": [[8.47, 0, 0], [0, 8.47, 0], [0, 0, 8.03]], "born_charges_e": [{"site": "Zn", "mean": 2.09, "tensor": [[2.07, 0, 0], [0, 2.07, 0], [0, 0, 2.11]]}, {"site": "In", "mean": 2.55, "tensor": [[2.54, 0, 0], [0, 2.54, 0], [0, 0, 2.55]]}, {"site": "As", "mean": -2.22, "tensor": [[-2.32, 0, 0], [0, -2.32, 0], [0, 0, -2.0]]}, {"site": "Se", "mean": -2.42, "tensor": [[-2.29, 0, 0], [0, -2.29, 0], [0, 0, -2.66]]}]}, "ground_state": {"method": "r²SCAN+rVV10", "program": "dft", "energy_above_hull_meV_per_atom": 49, "magnetic_order": "none"}, "notes_on_the_results": {"notes": ["Where the gap without exact exchange is narrow or closed, as it is here, HSE06's electronic permittivity can be far off.", "The remaining notes are on the crystal's structure and ground state.", "At its size, the gap in r²SCAN+rVV10 is typically 20 to 40% too narrow, by our tests, and can be under half the real one."]}, "run_times": {"this_property": ["HSE06 single point (4 atoms, 108 k-points): 12 s on 16 vCPUs (AMD EPYC).", "HSE06 DFPT permittivity and Born charges with their ground state (4 atoms, 108 k-points): 3.2 min on 16 vCPUs (AMD EPYC).", "HSE06 DFPT permittivity and Born charges with their ground state (4 atoms, 392 k-points, 1,296-point non-uniform k-mesh for the field's response in a reduced basis, 3×3×3 k-mesh for the exact exchange in that response): 21 min on 32 vCPUs (Intel Xeon).", "r²SCAN DFPT permittivity and Born charges with their ground state (4 atoms, 108 k-points): 48 s on 4 vCPUs (AMD EPYC).", "r²SCAN DFPT permittivity and Born charges with their ground state (4 atoms, 392 k-points, further k-points of its own for the field's response): 55 s on 16 vCPUs (AMD EPYC).", "Together these used 13 vCPU-hours."]}}